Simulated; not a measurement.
{"material": "amorphous SiO₂/largely crystalline HfO₂ with an oxide layer of 50% Dy and 50% Ta", "family": "dipole layers between amorphous silica and largely crystalline hafnia", "design": {"dopant": "Ta", "codopant": "Dy", "share": 50}, "added_cations_1e14_per_cm2": {"Dy": 3.63, "Ta": 3.63}, "method": "Learned potentials made this structure. NEP89 quenched the two films, and PET-MAD relaxed them, and then, with every mass set to 25 u, melted the middle of the stack at 5000 K, held it at 3200 K for 4.5 ps, cooled it to 1400 K in 9 ps and then to 100 K, and relaxed it. r²SCAN in our DFT code at 500 eV (PAW, Γ point, dipole correction) then relaxed it for up to 12 steps, towards 0.12 eV/Å. Atoms tagged 0 stayed where the potentials put them, and those tagged 2 moved as one body. The undoped stacks' and crystalline oxides' values were calculated beforehand in our DFT code, with the same PAW files. A threshold shift is the vacuum step of a blank, which is the same stack with a layer of HfO₂, less this stack's. The learned potential is poor for open 4f shells, so it melted Y in place of Dy, and only the DFT relaxation tells the two apart. There Dy is trivalent, with its 4f electrons held in the core, so their levels are left out of the gap.", "check_against_measurements": "This method missed its check: for six elements, differences between mean shifts were 0.32 V off, where 0.25 was allowed and predicting no change gives 0.44. That supports a large change's direction, and not its size. The other quantities are unchecked. Measured with Dy alone, in other stacks: about −0.25 V from a 1 nm cap, of which an unknown share reached the interface (Van Elshocht et al., Journal of Vacuum Science and Technology B 27, 209, 2009).", "limits": "There is no silicon channel, gate metal or fixed charge, and the layer was put at the interface by hand. The potentials have no explicit long-range electrostatics. PET-MAD's energies favour large dipoles more than r²SCAN's do, so it probably exaggerates differences between layers. The slab's free faces can set its gap. The melt's height is fixed by an assumed volume for each oxide, which the added thickness mostly repeats.", "note": "This is one small glass. Its step scatters from glass to glass by 0.6 to 1.2 V, depending on the layer, so only the mean of many is a prediction. A state's shares are as our DFT code divides it among the atoms, and another division would give other shares.", "caution": "Some of these results are doubtful; see the notes after them.", "zero_of_the_shifts": "The blank only adds HfO₂ to HfO₂, which should shift nothing, yet its vacuum step lies 0.26 ± 0.05 V from that of the stack with no layer, for an unknown cause. So the zero of these shifts is unsure by about that much, and those from the blank were mostly more negative than the measured ones. This layer's mean shift is negative from the blank and positive from the stack with no layer, so the calculation doesn't show which way it moves a threshold.", "threshold_shift_of_all_cells_V": {"mean": -0.116, "standard_error": 0.074, "cells": 128, "mean_from_the_stack_with_no_layer": 0.149}, "r2SCAN": {"vacuum_step_hafnia_less_silica_eV": -2.366, "slab_gap_eV": 3.116, "highest_filled_state_shares": {"O": 0.93, "Si": 0.07, "Hf": 0.0, "Dy": 0.0, "Ta": 0.0}, "lowest_empty_state_shares": {"O": 0.39, "Si": 0.0, "Hf": 0.61, "Dy": 0.0, "Ta": 0.0}, "threshold_shift_V": 1.416, "largest_force_left_eV_per_angstrom": 0.112, "dopants": {"Dy": {"effective_coordination_number": 5.28, "oxygen_bond_angstrom": 2.264, "share_of_its_oxygens_on_Si": 0.3, "share_of_its_oxygens_on_Hf": 0.45}, "Ta": {"effective_coordination_number": 4.53, "oxygen_bond_angstrom": 1.899, "share_of_its_oxygens_on_Si": 0.29, "share_of_its_oxygens_on_Hf": 0.29}}, "Si_O_Si_bridges": 41, "oxygens_on_one_Si": 13, "O_O_bonds": 0}, "structure_from_the_learned_potentials": {"cell_angstrom": [10.5, 10.5, 30.0], "elements": "O O O O Si O O Si O O O Si O O Si O O Si O O O O O O O O O O Si O Si O Si O O Si O Si O O O O Si O Si O O Si O O Si Si Si O O Si O O O O O Si Si O Si Si O Si Si Si O O O O O O O O O O Hf Hf Hf Hf Hf O Hf O O Hf Hf O O O O O O O O Hf O O O Hf Hf O Hf O O Hf Hf O Hf O O Hf O O O O O O Hf O O Hf Hf Hf O O Hf Hf Hf O Hf O O O O O O O O O O O Dy O Dy O Dy O Ta O Ta O Ta O O O O O Ta O Dy O O O", "tags": "010000101011000010001100101101100111011101101010101010001111111000110110212121212221211122121222221122121221111222212111122112112111222211111221111111111111111111111111", "positions_angstrom": [[1.927, 1.31, 7.893], [5.542, 1.214, 12.102], [3.949, 4.829, 6.122], [0.362, 1.265, 5.772], [1.901, 1.433, 6.26], [4.692, 8.739, 5.638], [7.342, 4.818, 13.426], [2.369, 4.428, 6.252], [8.228, 3.387, 17.192], [0.579, 6.617, 7.696], [8.961, 6.222, 11.679], [2.001, 7.805, 12.715], [9.398, 4.539, 7.473], [5.057, 4.369, 8.322], [8.849, 8.543, 6.317], [2.846, 0.21, 5.746], [1.041, 1.399, 12.224], [0.757, 1.27, 9.009], [10.086, 7.746, 5.596], [2.122, 8.178, 6.117], [8.666, 5.694, 15.536], [6.427, 4.549, 10.8], [7.41, 8.107, 5.685], [7.438, 3.297, 8.698], [5.032, 2.563, 9.99], [5.612, 6.641, 6.931], [4.784, 8.085, 9.999], [1.827, 9.307, 12.128], [5.364, 5.053, 6.892], [0.161, 5.338, 9.808], [4.777, 1.151, 10.681], [6.166, 9.104, 7.756], [8.04, 3.655, 7.221], [3.225, 0.811, 10.987], [10.248, 3.692, 12.201], [8.943, 8.689, 9.413], [9.86, 1.13, 8.205], [7.103, 0.258, 17.076], [4.975, 0.289, 14.521], [0.667, 2.608, 9.887], [2.357, 2.89, 5.698], [7.961, 9.597, 10.121], [6.258, 5.204, 12.289], [6.804, 4.389, 6.41], [0.841, 2.868, 11.472], [1.598, 4.3, 7.707], [5.141, 9.197, 12.419], [5.981, 8.136, 6.448], [7.38, 10.409, 13.361], [1.528, 5.65, 5.497], [8.331, 9.82, 14.532], [9.491, 1.085, 6.618], [6.032, 3.708, 9.474], [8.904, 10.156, 6.166], [3.611, 9.394, 7.944], [0.962, 7.053, 6.178], [3.445, 7.246, 12.205], [0.963, 0.009, 9.993], [10.199, 7.947, 10.064], [4.781, 4.75, 12.925], [8.056, 0.379, 15.812], [5.796, 10.484, 13.124], [4.875, 7.827, 11.626], [8.875, 8.168, 7.892], [4.966, 9.235, 8.835], [0.256, 5.11, 8.211], [1.749, 7.925, 14.308], [10.271, 6.534, 10.865], [3.306, 9.262, 6.344], [1.788, 0.206, 11.385], [5.288, 0.09, 9.611], [8.444, 2.309, 6.398], [2.607, 6.56, 24.441], [2.6, 5.351, 20.925], [2.603, 1.311, 24.444], [9.28, 3.27, 14.716], [6.105, 9.0, 24.5], [4.968, 7.359, 18.348], [4.352, 1.35, 22.49], [5.85, 2.362, 19.797], [9.606, 5.189, 22.97], [4.355, 2.603, 24.074], [0.856, 7.852, 24.071], [9.639, 9.627, 18.846], [7.854, 7.853, 24.071], [0.909, 5.482, 18.675], [7.791, 6.609, 20.374], [6.168, 0.07, 20.818], [7.854, 1.353, 22.489], [0.855, 2.602, 24.072], [9.687, 4.218, 18.472], [2.606, 9.0, 24.503], [0.485, 8.401, 19.708], [0.857, 4.074, 22.683], [0.851, 1.351, 22.488], [2.606, 3.752, 24.501], [9.604, 6.557, 24.442], [7.852, 6.602, 22.487], [4.239, 4.8, 18.929], [1.025, 6.528, 20.34], [6.103, 6.559, 24.441], [9.605, 3.748, 24.495], [6.292, 5.046, 16.502], [2.608, 10.439, 22.975], [6.041, 9.109, 19.329], [6.105, 1.31, 24.444], [6.105, 5.189, 22.97], [0.894, 0.308, 18.763], [8.229, 3.341, 19.743], [7.72, 1.599, 20.35], [4.292, 1.287, 20.317], [7.855, 9.326, 22.684], [6.105, 10.439, 22.974], [9.606, 8.997, 24.495], [6.106, 3.751, 24.498], [0.971, 1.549, 20.362], [4.353, 6.6, 22.484], [2.791, 2.428, 19.627], [2.946, 5.561, 16.731], [6.035, 6.785, 12.002], [6.219, 5.265, 20.741], [4.355, 4.073, 22.684], [4.355, 7.851, 24.072], [8.088, 8.474, 19.569], [3.538, 2.773, 16.812], [7.856, 2.603, 24.072], [4.374, 6.279, 20.284], [0.837, 9.355, 15.507], [4.355, 9.324, 22.685], [9.629, 5.769, 20.807], [2.343, 9.361, 19.068], [2.511, 4.011, 18.049], [9.607, 10.438, 22.972], [0.859, 9.325, 22.685], [2.606, 5.188, 22.971], [7.855, 4.075, 22.682], [5.917, 7.709, 20.654], [2.536, 0.096, 20.869], [3.291, 2.486, 14.17], [4.265, 10.181, 19.024], [2.499, 8.616, 17.137], [9.606, 1.306, 24.444], [0.854, 6.6, 22.487], [7.916, 0.535, 18.527], [4.964, 7.424, 15.518], [5.804, 1.218, 17.047], [9.69, 5.288, 13.474], [0.682, 3.421, 17.177], [6.396, 4.144, 18.53], [0.926, 6.726, 12.063], [0.8, 2.542, 15.186], [7.916, 8.332, 14.869], [3.788, 7.188, 16.835], [1.588, 0.588, 15.629], [7.686, 4.06, 15.455], [1.582, 4.607, 14.185], [4.697, 1.884, 15.56], [9.915, 9.935, 14.256], [6.638, 9.215, 17.35], [2.862, 7.678, 20.0], [0.204, 3.186, 19.839], [9.555, 0.482, 20.681], [3.074, 4.057, 13.236], [10.048, 9.057, 17.047], [7.126, 7.114, 16.355], [2.338, 3.603, 11.607], [6.046, 2.914, 14.961], [8.068, 5.788, 18.566]]}, "structure_after_r2SCAN": {"cell_angstrom": [10.5, 10.5, 30.0], "elements": "O O O O Si O O Si O O O Si O O Si O O Si O O O O O O O O O O Si O Si O Si O O Si O Si O O O O Si O Si O O Si O O Si Si Si O O Si O O O O O Si Si O Si Si O Si Si Si O O O O O O O O O O Hf Hf Hf Hf Hf O Hf O O Hf Hf O O O O O O O O Hf O O O Hf Hf O Hf O O Hf Hf O Hf O O Hf O O O O O O Hf O O Hf Hf Hf O O Hf Hf Hf O Hf O O O O O O O O O O O Dy O Dy O Dy O Ta O Ta O Ta O O O O O Ta O Dy O O O", "tags": "010000101011000010001100101101100111011101101010101010001111111000110110212121212221211122121222221122121221111222212111122112112111222211111221111111111111111111111111", "positions_angstrom": [[1.927, 1.31, 7.893], [5.63, 1.183, 12.076], [3.949, 4.829, 6.122], [0.362, 1.265, 5.772], [1.901, 1.433, 6.26], [4.692, 8.739, 5.638], [7.386, 4.764, 13.38], [2.369, 4.428, 6.252], [8.248, 3.105, 17.022], [0.579, 6.617, 7.696], [9.001, 6.226, 11.709], [2.062, 7.769, 12.651], [9.398, 4.539, 7.473], [5.057, 4.369, 8.322], [8.849, 8.543, 6.317], [2.846, 0.21, 5.746], [1.06, 1.412, 12.248], [0.757, 1.27, 9.009], [10.086, 7.746, 5.596], [2.122, 8.178, 6.117], [8.724, 5.509, 15.514], [6.459, 4.521, 10.779], [7.41, 8.107, 5.685], [7.438, 3.297, 8.698], [5.02, 2.562, 9.995], [5.612, 6.641, 6.931], [4.81, 8.029, 9.931], [1.856, 9.304, 12.162], [5.364, 5.053, 6.892], [0.155, 5.333, 9.804], [4.794, 1.149, 10.69], [6.166, 9.104, 7.756], [8.04, 3.655, 7.221], [3.253, 0.815, 11.057], [10.287, 3.711, 12.168], [8.897, 8.653, 9.421], [9.86, 1.13, 8.205], [7.142, 0.044, 16.944], [5.054, 0.115, 14.436], [0.68, 2.61, 9.88], [2.357, 2.89, 5.698], [7.883, 9.509, 10.147], [6.3, 5.184, 12.254], [6.804, 4.389, 6.41], [0.875, 2.876, 11.453], [1.598, 4.3, 7.707], [5.184, 9.162, 12.297], [5.981, 8.136, 6.448], [7.467, 10.257, 13.251], [1.528, 5.65, 5.497], [8.388, 9.587, 14.407], [9.491, 1.085, 6.618], [6.031, 3.692, 9.459], [8.904, 10.156, 6.166], [3.611, 9.394, 7.944], [0.962, 7.053, 6.178], [3.489, 7.219, 12.114], [0.987, 0.024, 10.014], [10.178, 7.947, 10.066], [4.837, 4.744, 12.908], [8.12, 0.129, 15.698], [5.89, 10.397, 13.023], [4.924, 7.778, 11.543], [8.875, 8.168, 7.892], [4.966, 9.235, 8.835], [0.256, 5.11, 8.211], [1.86, 7.777, 14.258], [10.283, 6.532, 10.853], [3.306, 9.262, 6.344], [1.808, 0.205, 11.408], [5.274, 0.079, 9.622], [8.444, 2.309, 6.398], [2.655, 6.235, 24.293], [2.635, 5.026, 20.775], [2.651, 0.986, 24.296], [9.341, 3.133, 14.584], [6.152, 8.675, 24.352], [4.981, 7.084, 18.158], [4.4, 1.025, 22.342], [5.901, 2.067, 19.726], [9.653, 4.864, 22.822], [4.403, 2.278, 23.926], [0.904, 7.527, 23.924], [9.674, 9.32, 18.719], [7.902, 7.528, 23.923], [0.922, 5.195, 18.528], [7.827, 6.288, 20.218], [6.21, -0.266, 20.674], [7.902, 1.028, 22.341], [0.903, 2.277, 23.924], [9.722, 3.909, 18.281], [2.653, 8.676, 24.355], [0.517, 8.086, 19.571], [0.904, 3.749, 22.536], [0.899, 1.026, 22.34], [2.653, 3.426, 24.353], [9.652, 6.232, 24.294], [7.9, 6.277, 22.339], [4.296, 4.489, 18.794], [1.055, 6.214, 20.193], [6.151, 6.234, 24.294], [9.653, 3.423, 24.347], [6.332, 4.814, 16.38], [2.655, 10.114, 22.827], [6.067, 8.802, 19.166], [6.152, 0.985, 24.296], [6.153, 4.864, 22.823], [0.94, -0.002, 18.636], [8.296, 2.997, 19.57], [7.762, 1.284, 20.212], [4.341, 0.979, 20.172], [7.902, 9.0, 22.536], [6.153, 10.114, 22.826], [9.653, 8.672, 24.347], [6.153, 3.426, 24.35], [1.015, 1.239, 20.212], [4.401, 6.275, 22.337], [2.839, 2.116, 19.51], [2.979, 5.294, 16.637], [6.092, 6.76, 11.947], [6.264, 4.943, 20.6], [4.402, 3.748, 22.536], [4.402, 7.526, 23.924], [8.107, 8.145, 19.372], [3.606, 2.526, 16.734], [7.903, 2.278, 23.924], [4.411, 5.957, 20.124], [0.91, 9.182, 15.429], [4.403, 8.998, 22.537], [9.666, 5.447, 20.682], [2.383, 9.055, 18.955], [2.537, 3.723, 17.946], [9.654, 10.114, 22.824], [0.907, 9.0, 22.537], [2.653, 4.863, 22.823], [7.902, 3.75, 22.535], [5.947, 7.387, 20.477], [2.583, -0.224, 20.734], [3.356, 2.404, 14.084], [4.3, 9.894, 18.878], [2.51, 8.382, 17.014], [9.653, 0.982, 24.296], [0.902, 6.275, 22.339], [7.968, 0.244, 18.398], [4.974, 7.163, 15.354], [5.905, 1.087, 16.934], [9.763, 5.283, 13.472], [0.734, 3.156, 16.992], [6.448, 3.812, 18.376], [0.975, 6.718, 12.005], [0.867, 2.373, 14.966], [7.919, 8.104, 14.707], [3.782, 6.939, 16.662], [1.626, 0.428, 15.507], [7.738, 3.873, 15.304], [1.633, 4.532, 14.133], [4.763, 1.714, 15.427], [9.978, 9.666, 14.147], [6.612, 9.014, 17.184], [2.895, 7.348, 19.839], [0.28, 2.87, 19.631], [9.602, 0.16, 20.556], [3.143, 4.018, 13.204], [10.078, 8.803, 16.917], [7.11, 6.901, 16.214], [2.386, 3.574, 11.583], [6.114, 2.718, 14.792], [8.102, 5.451, 18.446]]}, "notes_on_the_results": {"known_limit": "Where our DFT code holds a lanthanide's 4f shell in the core, it uses pslibrary's PAW files with an added f projector. That projector was set by agreement with VASP, so a repeat in VASP isn't wholly independent. "}, "run_times": ["melt and quench of 2 cells with the learned potential PET-MAD, 64 runs (168 atoms): 2,017 to 6,355 s each on 4 vCPUs (AMD EPYC, Intel Xeon).", "r²SCAN relaxation in our DFT code, 128 runs (168 atoms): 111 to 1,017 s each on 16 vCPUs (AMD EPYC, Intel Xeon).", "HSE06 single point in our DFT code, 4 runs (168 atoms): 610 to 1,222 s each on 16 vCPUs (AMD EPYC, Intel Xeon)."]}